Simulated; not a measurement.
{"film": "amorphous InGaZnO₄ (cooled at 270 K/ps)", "defect": "one added H", "method": "Plane-wave PAW DFT in VASP 6.6.1, with the potentials In_d, Ga_d_GW, Zn, O and H, at 450 eV, in a periodic amorphous cell of about 72 metal atoms, made self-consistent at the one k-point (¼, ¼, ¼). Each run begins with a rough one in PBEsol, which in a charged cell gives a BRMIX warning, as it starts from neutral atoms. Every run is a single point at a structure that r²SCAN relaxed in our DFT code, in a cell that a learned potential had quenched. A defect's structure is a minimum from a search about one site. It needn't be the lowest there, nor its charge the stable one. The cell has one defect for about 100 O, and a uniform background cancels any charge. Its O are matched to the perfect film's by the least movement, which also names any vacant site, and a distance from the defect is from the nearest of that site and its H. r²SCAN and LAK are meta-GGAs, and HSE06 is a screened hybrid. A shift is a core electron's binding energy, as XPS sees it, less its element's mean in the perfect cell. An initial-state shift has no hole, and is that of the depth of r²SCAN's 1s level, for the metals too. A shift with the hole comes from the cost in total energy of taking an electron from one atom's O 1s, In 3d, Ga 2p or Zn 2p shell and out of the cell, while the valence electrons relax, without spin, and the atoms and the other core electrons are held. That cost less the 1s level's depth is set against its mean over eight O, or two atoms of that metal, drawn at random from the perfect cell, and the difference is added to the initial-state shift. A defect's cell is aligned with the perfect one on the levels of the half of the atoms that lie furthest from the defect. The atoms described are any hydroxyl's O, the nearest metal to any H on metal and, where electrons are trapped, the nearby metal or pair of metals whose spheres gain most s electrons in r²SCAN. Beside an H, those must also match the metals that hold the electrons in our DFT code. If that leaves no O or no metal, the most changed one is added, which is that within 4 Å whose 1s level the defect moves most, up or down. In, Ga and Zn count as bonded to O within 2.65, 2.35 and 2.5 Å, and to H within 2.45, 2.2 and 2.25, and H to O within 1.3.", "film's_making": "The film is modelled by 8 cubic, periodic and stoichiometric cells of 168 atoms, with no surface and no hydrogen of their own. A learned potential cooled each from a melt, at 270 K/ps from 1,900 to 700 K, at no pressure. r²SCAN relaxed the cells to zero pressure, though a cube keeps a shear stress of about 1 GPa, and aged them: it put a vacancy (neutral, and +2) or a proton at each O, or a hydride beside each metal atom, relaxed, undid that and relaxed again, and kept any form that was over 0.04 eV lower with no O–O or metal–metal bond. A wider search can still find lower ones. A sputtered or ALD film isn't made so, and its structure may differ.", "known_errors": "An initial-state shift can have the wrong sign beside a defect: in our first 450 or so defects, r²SCAN's hole added 0.4 to 1.0 eV at a hydroxyl, and took 0.3 to 1.0 eV from a metal with trapped electrons, 0.2 ± 0.1 from a hydride's metal and 0.1 ± 0.2 from an O beside a vacancy. Beside a charged defect that was alone, with no free carriers, the shifts would be roughly 0.2 eV higher for each positive charge and lower for each negative one, which can be 100% of them, and that isn't added. The few drawn atoms leave the zero of the shifts with a hole unsure by about 0.04 eV, or 8% of a shift of 0.5 eV. In five defects' cells, a cutoff of 600 eV or four k-points moved r²SCAN's shifts by at most 0.01 eV, or 2% of their mean size. Between gases, such shifts were within about 5% of those of PySCF with all electrons, though each metal had only two or three gases. No larger cell was tried, and no second code has repeated a film.", "lab_check": "Against hydroxyls' measured O 1s shifts in eight crystalline hydroxides and oxyhydroxides, r²SCAN's were 14% (0.16 eV) off on average, mostly too small, which passes our bar of 25%. LAK's and HSE06's were 12% off. In amorphous InGaZnO₄, ZnGa₂O₄ and ZnAl₂O₄, seven separations of O 1s from a metal's line, less the same in that metal's own oxide, were 92% (0.23 eV) off in r²SCAN, which misses that bar, though the sources themselves scatter by 0.1 to 0.3 eV. The shifts of metal–metal bonds in GaSe and InSe had the right sign and were 33% too small, but are too few for a test. No shift at a vacancy or a hydride was checked.", "series": "XPS shifts: added H atoms in amorphous InGaZnO₄ (cooled at 270 K/ps)", "cell": {"name": "cell 7, site 154", "atoms_with_no_defect": "In24 Ga24 Zn24 O96", "side_Å": 12.9, "film's_density_g/cm³": 5.75}, "charge": "−1", "hydrogen_is": "H on metal", "atoms_within_4_Å_of_the_defect_or_described_below,_by_their_numbers_in_this_cell,_xyz_in_Å": "H 168: 0.00 0.00 0.00; Zn 57: 1.67 -0.32 -0.06; In 8: -1.41 -0.24 1.06; O 154: -0.81 1.60 -1.74; Ga 27: -0.53 2.48 -0.12; O 121: 1.39 -1.73 1.30; O 93: 1.82 -0.64 -1.94; O 163: 1.11 2.48 0.63; O 104: -1.82 1.87 1.09; O 92: -2.98 -0.27 -0.50; O 131: -1.91 -2.34 1.11; Zn 67: -0.05 -3.14 0.89; Zn 59: 0.57 -2.00 -2.54; In 14: 0.85 0.94 -3.05; O 151: -0.03 -3.17 -1.14; O 75: 3.30 0.84 0.13; O 167: -1.48 -0.49 3.13; O 164: 1.59 0.78 3.04; Zn 50: -2.84 1.29 -1.88; O 115: -0.45 -0.85 -3.70; In 7: 1.30 -1.29 3.43; Zn 64: 3.25 0.74 2.03", "about_this_form": ["This form came from a search for H on metal, which usually isn't the lowest at this charge: in r²SCAN a hydroxyl beside a metal–metal bond is often lower."], "atoms": [{"line": "O 1s of atom 93", "is": "the most changed O within 4 Å", "neighbours_(and_how_many_O_each_metal_has)": "Zn at 1.92 Å (3 O), Zn at 1.95 Å (4 O), Zn at 2.05 Å (5 O), In at 2.16 Å (6 O)", "from_the_defect_Å": 2.74, "in_the_perfect_film": "Zn at 1.89 Å (4 O), Zn at 1.94 Å (4 O), Zn at 2.08 Å (5 O), In at 2.11 Å (6 O)", "moved_from_there_Å": 0.17, "initial-state_shift_in_r²SCAN_eV": -0.16, "of_which_the_change_from_the_perfect_film_eV": 0.32, "shift_with_the_hole_eV": {"r²SCAN": -0.22, "LAK": -0.27, "HSE06": -0.25}}, {"line": "Zn 2p of atom 57", "is": "the nearest metal to an H on metal", "neighbours": "O at 1.92, 1.98 and 2.00 Å; H at 1.70 Å; nearest metal Zn at 2.82 Å", "from_the_defect_Å": 1.7, "in_the_perfect_film": "O at 1.89, 1.90, 2.01 and 2.11 Å; nearest metal Zn at 2.84 Å", "moved_from_there_Å": 0.38, "initial-state_shift_in_r²SCAN_eV": 0.62, "of_which_the_change_from_the_perfect_film_eV": 0.61, "shift_with_the_hole_eV": {"r²SCAN": 0.24, "LAK": 0.23, "HSE06": 0.23}}], "other_atoms_within_4_Å": {"columns": "the atom (and its neighbours), its distance from the defect in Å, its initial-state shift in r²SCAN, and the change in that from the perfect film, in eV", "rows": ["In 8 (4 O and 1 H, was 5 O) 1.78 0.09 0.11", "O 154 (InGaZn2, was InGaZn) 2.50 -0.32 -0.04", "Ga 27 (4 O) 2.54 -0.16 0.04", "O 121 (In2Zn2) 2.57 -0.09 -0.10", "O 163 (InGaZn) 2.79 -0.39 0.06", "O 104 (InGaZn) 2.83 -0.12 -0.12", "O 92 (In3Zn) 3.03 0.00 -0.01", "O 131 (In3Zn) 3.22 -0.14 0.17", "Zn 67 (5 O) 3.26 -0.16 -0.11", "Zn 59 (4 O) 3.28 0.06 0.13", "In 14 (6 O) 3.31 -0.13 0.24", "O 151 (InZn3) 3.37 0.00 0.05", "O 75 (InGaZn2) 3.41 0.35 0.10", "O 167 (In3, was In4) 3.50 -0.20 -0.03", "O 164 (InGaZn) 3.52 -0.46 0.16", "Zn 50 (5 O) 3.64 -0.14 -0.01", "O 115 (InGa2Zn) 3.82 0.51 0.22", "In 7 (6 O) 3.89 -0.02 0.00", "Zn 64 (4 O) 3.90 0.08 0.03"]}, "initial-state_shifts_in_r²SCAN_of_the_cell's_96_O": {"mean_change_from_the_perfect_film_of_the_12_within_4_Å_eV": 0.06, "greatest_eV": {"here": 0.69, "at_the_same_sites_in_the_perfect_film": 0.7}, "number_over_+0.8_eV": {"here": 0, "at_the_same_sites_in_the_perfect_film": 0}}, "rough_addition_to_the_shifts_beside_the_defect_if_it_were_alone,_with_no_background_or_free_carriers,_as_a_point_charge_in_the_film's_calculated_static_permittivity_eV": -0.21, "mean_seconds_for_one_hole_on_16_vCPUs,_with_the_last_two_starting_from_r²SCAN's_orbitals": {"the start in PBEsol": 276, "r²SCAN": 428, "LAK": 462, "HSE06": 2806}, "run_times": ["r²SCAN ground state, with core levels and field gradients, in VASP, 2 runs (168 to 169 atoms): 661 to 680 s each on 16 vCPUs (AMD EPYC, Intel Xeon).", "single points with a core hole in r²SCAN, then LAK, then HSE06, in VASP, 2 runs (169 atoms): 3,738 to 4,210 s each on 16 vCPUs (AMD EPYC, Intel Xeon).", "LAK ground state, with core levels and field gradients, in VASP (169 atoms): 859 s on 16 vCPUs (Intel Xeon).", "HSE06 ground state, with core levels and field gradients, in VASP (169 atoms): 3,155 s on 16 vCPUs (AMD EPYC)."]}